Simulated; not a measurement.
{"material": "amorphous Zr₅₀Nb₂₉Ta₂₁", "family": "amorphous metals", "design": {"base": "Zr", "second": "Nb", "second_percent": 29, "third": "Ta", "third_percent": 21, "fourth": null, "fourth_percent": 0}, "nominal_atomic_percent": {"Nb": 29.0, "Ta": 21.0, "Zr": 50.0}, "method": "One cell of this glass, which learned potentials quenched from the melt and DFT then relaxed. One cell's values scatter about the glass's. So fast a quench leaves more disorder than a real glass has, and the composition may really crystallise or unmix. VASP then calculated the cells in r²SCAN at one k-point, without spin. A cell counts as relaxed if no force is over 0.15 eV/Å. For the moduli, our DFT code relaxed the atoms of this cell further, to a tolerance of 0.01 eV/Å, in r²SCAN at one k-point, at VASP's volume and with spin treated as in VASP. Atoms moved by up to 0.96 Å, so the moduli are of a slightly different structure from the other values'. Our DFT code then relaxed the atoms again under each of six strains, at ±1%. A cell gives no moduli if an atom then moves by over 0.15 Å. One k-point is coarse for a metal, so a finer mesh could move the moduli either way. The moduli are Voigt's averages, an upper bound. Neighbours are counted within the mean of their solid-angle shells, and their means are over the atoms. The mean bond length averages each kind of bond's median. The formation energy is from the elements' crystals and molecules, whose runs had their own cutoff and k-meshes, with no correction.", "check_against_measurements": {"summary": "Against measurements on amorphous metals, this method's mean error, and its root-mean-square error in a change, were: density 3% high and 9% (31 cases); Young's modulus 9% low and 17% (58 cases, and 2 with no value). Over amorphous materials of all sorts, they were 1% high and 2% for 50 bond lengths, and 1% high and 13% for 53 coordination numbers. No formation energy or thermal conductivity was compared. Magnetisations were compared almost only for alloys rich in Fe, Co and Ni. The spins start parallel, so a dilute alloy can keep a moment here and really be no ferromagnet, as Co₄₅Y₅₅ did, with 0.12 T. Moduli for which DFT relaxed the atoms under strain, as here, weren't compared with measurements. In those that were, a learned potential proposed how the atoms shift, which relaxes them less fully, and so gives stiffer values. So this record's method is probably further below measured moduli, on average, than that comparison shows.", "properties": {"density": {"bar": "missed, with an error in a change of 9%, against a bar of 5.5% and 80% for predicting no change", "least_change_taken_as_resolved": "10%"}, "Young's modulus": {"bar": "unchecked", "least_change_taken_as_resolved": "22%"}}}, "known_limit": "The mean bond length averages each kind of bond's median length, by their numbers. So it isn't a true mean, and can't show a tail of long bonds.", "atoms_in_the_cell": {"Nb": 29, "Ta": 21, "Zr": 50}, "density_g_per_cm3": 8.824, "youngs_modulus_gpa": 61.828, "mean_coordination": 12.68, "mean_bond_length_angstrom": 3.108, "formation_energy_ev_per_atom": 0.181, "bulk_modulus_gpa": 119.423, "shear_modulus_gpa": 21.867, "failures": [], "structure_from_the_learned_potential": {"cubic_cell_side_angstrom": 12.781, "positions_angstrom": {"Nb": [[1.469, 9.334, 2.833], [7.421, 5.729, 6.643], [2.924, 0.371, 4.668], [10.241, 1.477, 8.752], [12.082, 12.155, 8.864], [3.734, 9.334, 0.774], [8.336, 3.012, 7.552], [1.91, 12.72, 10.462], [9.303, 3.949, 5.022], [10.429, 4.587, 2.251], [0.722, 9.897, 8.481], [3.405, 1.752, 8.746], [6.449, 10.569, 7.354], [8.249, 0.134, 2.065], [5.945, 5.412, 1.743], [7.705, 10.482, 9.639], [9.662, 2.174, 0.433], [5.082, 7.194, 12.484], [3.809, 4.221, 0.329], [9.979, 7.448, 2.367], [12.363, 2.207, 1.336], [3.988, 3.552, 3.08], [11.633, 9.931, 1.583], [0.991, 7.682, 5.935], [7.427, 7.986, 0.845], [12.451, 12.263, 6.086], [10.537, 8.007, 12.553], [0.891, 8.463, 0.361], [0.175, 5.146, 9.815]], "Ta": [[12.75, 7.906, 10.69], [2.216, 5.348, 4.513], [7.916, 7.717, 10.933], [11.386, 9.815, 6.736], [3.335, 8.22, 4.696], [5.024, 5.931, 4.391], [3.805, 6.168, 6.843], [5.896, 8.129, 6.045], [10.375, 6.41, 10.307], [10.839, 12.488, 1.034], [1.573, 10.407, 5.445], [10.561, 1.786, 3.257], [1.942, 7.165, 8.797], [8.791, 9.966, 2.445], [4.052, 11.953, 12.48], [12.141, 10.693, 11.51], [6.23, 10.999, 1.382], [4.426, 10.818, 5.547], [8.057, 5.28, 9.424], [11.804, 9.32, 4.201], [10.52, 4.638, 7.805]], "Zr": [[6.902, 12.666, 11.933], [3.137, 4.563, 9.416], [6.97, 11.251, 4.341], [12.105, 4.366, 4.422], [10.545, 6.692, 5.291], [11.097, 1.986, 6.213], [1.582, 2.984, 11.568], [8.555, 7.935, 7.995], [5.701, 9.731, 11.35], [9.647, 12.636, 10.809], [8.261, 1.145, 5.199], [2.734, 1.411, 1.442], [6.31, 3.478, 5.188], [11.819, 7.266, 7.964], [7.895, 3.2, 2.621], [12.759, 6.908, 2.784], [4.568, 11.765, 9.391], [12.25, 0.959, 11.478], [10.712, 3.502, 10.746], [10.402, 9.558, 9.655], [8.856, 10.362, 12.44], [5.708, 8.603, 3.026], [8.756, 9.097, 5.278], [1.28, 11.64, 0.46], [0.855, 4.834, 7.02], [7.851, 6.354, 3.745], [0.289, 12.264, 3.175], [3.563, 11.264, 2.772], [9.271, 11.769, 7.344], [2.351, 6.376, 11.726], [2.245, 12.479, 7.416], [5.506, 0.847, 3.302], [0.447, 2.21, 8.595], [1.025, 2.221, 4.424], [4.618, 1.868, 11.036], [5.866, 4.901, 11.294], [3.381, 3.098, 6.182], [2.529, 9.656, 10.83], [10.191, 11.779, 4.219], [7.09, 0.607, 8.912], [5.408, 0.689, 6.55], [8.671, 5.27, 12.736], [1.341, 4.242, 1.869], [12.086, 5.509, 12.696], [3.182, 6.647, 2.052], [3.51, 9.225, 7.624], [5.454, 7.268, 9.107], [7.826, 2.634, 10.821], [5.679, 3.798, 8.314], [5.946, 2.313, 0.742]]}}, "structure_relaxed_by_dft": {"cubic_cell_side_angstrom": 12.766, "positions_angstrom": {"Nb": [[1.414, 9.328, 2.868], [7.422, 5.729, 6.682], [2.895, 0.371, 4.713], [10.338, 1.31, 8.617], [12.066, 12.056, 8.857], [3.667, 9.432, 0.807], [8.391, 2.926, 7.594], [1.931, 12.598, 10.441], [9.3, 3.893, 5.045], [10.407, 4.72, 2.306], [0.667, 9.79, 8.506], [3.351, 1.743, 8.768], [6.424, 10.506, 7.384], [8.252, 0.204, 1.929], [5.944, 5.39, 1.805], [7.618, 10.425, 9.659], [9.794, 2.252, 0.427], [5.074, 7.32, 12.614], [3.904, 4.289, 0.381], [9.821, 7.704, 2.383], [12.452, 2.191, 1.297], [3.876, 3.584, 3.165], [11.665, 9.945, 1.566], [0.948, 7.688, 5.932], [7.529, 7.918, 0.844], [12.345, 12.181, 6.148], [10.623, 7.848, 12.541], [0.93, 8.356, 0.391], [0.221, 4.967, 9.813]], "Ta": [[0.007, 7.78, 10.68], [2.127, 5.456, 4.467], [7.936, 7.664, 10.921], [11.309, 9.703, 6.783], [3.336, 8.284, 4.648], [5.008, 5.943, 4.427], [3.765, 6.186, 6.837], [5.872, 8.127, 6.056], [10.367, 6.325, 10.296], [10.895, 12.484, 0.97], [1.558, 10.386, 5.511], [10.566, 1.814, 3.187], [1.92, 7.153, 8.764], [8.754, 10.168, 2.426], [4.018, 12.071, 12.418], [12.153, 10.573, 11.499], [6.131, 11.127, 1.418], [4.409, 10.853, 5.563], [8.017, 5.248, 9.427], [11.771, 9.348, 4.218], [10.469, 4.617, 7.69]], "Zr": [[6.889, 12.644, 11.856], [3.129, 4.484, 9.38], [6.944, 11.28, 4.389], [12.137, 4.308, 4.383], [10.569, 6.661, 5.222], [11.165, 1.983, 6.094], [1.759, 2.847, 11.589], [8.549, 7.956, 7.945], [5.67, 9.721, 11.384], [9.647, 12.61, 10.806], [8.279, 1.107, 5.185], [2.658, 1.407, 1.542], [6.368, 3.516, 5.192], [11.771, 7.153, 7.948], [7.897, 3.19, 2.558], [12.616, 6.906, 2.719], [4.608, 11.748, 9.359], [12.261, 0.955, 11.32], [10.621, 3.404, 10.548], [10.365, 9.449, 9.694], [8.932, 10.277, 12.441], [5.792, 8.64, 3.023], [8.722, 9.086, 5.223], [1.24, 11.657, 0.469], [0.812, 4.821, 7.001], [7.823, 6.271, 3.808], [0.226, 12.309, 3.199], [3.514, 11.305, 2.778], [9.223, 11.669, 7.328], [2.464, 6.346, 11.683], [2.199, 12.472, 7.404], [5.475, 0.912, 3.404], [0.442, 2.193, 8.526], [1.1, 2.278, 4.276], [4.729, 1.887, 10.929], [5.837, 5.079, 11.297], [3.364, 3.174, 6.197], [2.514, 9.639, 10.839], [10.218, 11.811, 4.194], [7.118, 0.618, 8.917], [5.394, 0.757, 6.544], [8.696, 5.246, 12.739], [1.327, 4.308, 1.849], [12.118, 5.26, 12.57], [3.214, 6.671, 2.056], [3.456, 9.225, 7.618], [5.464, 7.39, 9.078], [7.745, 2.686, 11.055], [5.675, 3.944, 8.233], [5.769, 2.17, 0.824]]}}, "run_times": ["tight r²SCAN relaxation in our DFT code, 5 runs (100 atoms): 34 to 229 s each on 16 vCPUs (AMD EPYC, Intel Xeon).", "r²SCAN relaxations in our DFT code at a strain of each sign, 21 runs (100 atoms): 71 to 256 s each on 16 vCPUs (AMD EPYC, Intel Xeon)."]}